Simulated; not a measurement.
{"series": "Guests put into the same voids of amorphous Ta₄N, in which only the guest changes", "guest": "Mo", "host": "amorphous Ta₄N", "what": "One extra Mo atom, put in turn into each cell's roomiest void and the roomiest that lies 4.5 Å or more from that, and the lowest way that was found out of the place in which it comes to rest. That can be the site of a host atom, which it has pushed away. These are single hops, often uphill or with neighbours moving too, and not a path across the film.", "method": "Plane-wave PAW DFT in our DFT code, in neutral cells at the host's own lattice, with a Gaussian smearing of 0.1 eV and no vibrational terms. r²SCAN relaxed the atoms to about 0.025 eV/Å, and ran climbing-image elastic bands to 0.06, at the one k-point (¼, ¼, ¼) and without the program's default test that a top has only one unstable direction. Its energies are single points with a search for lower electronic states, on a shifted 2×2×2 mesh, with a smooth cutoff centred on 510 eV, and are extrapolated to no smearing. PBEsol and RPBE have the same structures, scaled to the host's volume in that functional, with no relaxation or search of their own, so a very low barrier can come out negative. They start from r²SCAN's state, or for a foreign guest from V to Ni afresh, with a moment on it.", "search": "The learned potential PET-MAD-S 1.6 let the guest fall, up to six times, to any lower state that it found within 2 Å or behind a barrier under 0.3 eV. It then pulled it in up to 16 directions until it rested in a well 2 Å or more away, and relaxed up to six of those paths. r²SCAN ran up to four of the lowest. From r²SCAN's start, another learned potential then made bands to up to 32 points around the guest, and r²SCAN ran up to three of the lowest. Where r²SCAN met a lower start, both searches proposed again from there, for up to six rounds in all. r²SCAN's lowest band from the last start that moves the guest 1.8 Å or more is given, with any that ends in a well preferred. In 2 of the voids a like guest's result pointed to a much lower path or site, so its path, or its whole structure with this guest in its place, was tried too, with more rounds from any lower start. ", "definitions": "The solution energy is the cell's with the guest, less the host's and that of an atom of the guest's element. Where the host relaxed to a lower state once the guest was taken out, that state is the reference (host_settled_by_eV). The barrier is the path's top over its start, and the top over the element is the sum of those two. Any settling of the glass along the path counts in its top and end. An element's reference is its crystal, relaxed in each functional: body-centred cubic Mo. A rate is (kT/h) exp(−barrier/kT), with that prefactor assumed, for a guest that is already at the start. It ignores the hop back, and so is no rate of diffusion. Neighbours lie within 0.45 Å of the sum of the two covalent radii. Charges and volumes are Bader's, and are null where the program warned of unstable basins at or beside the guest, and for Be, whose charges proved erratic. Moments are Hirshfeld's, and in a host that is otherwise no magnet a small one on the cell alone may be an artefact. atoms_near lists those within 3.6 Å of the guest, by their x, y and z from it in Å. band is at the one k-point, and gives each image's distance of the guest from its start in Å, and its energy in eV. Of the other bands, an unfinished one was usually stopped as too high, so its top is no saddle, and one to no well ends under 0.05 eV below its top. band's_warnings are the program's own codes. estimated_change_at_a_relaxed_volume_eV comes from the pressures and the bulk modulus, and isn't included in any value.", "lab_check": "This missed its check. It rests on three loose measurements of Cu's activation energy, with a mark of 25% on average. The last probably includes the energy of solution, and our mean top over the element is 58% under it. We found no value that we could use for amorphous Ta–N, Ta–Si–N, Ti–Si–N, W–N or a carbide. In 32 scored cases in metallic glasses the same barrier was on average 53% off, and too low in all. So these single hops' barriers and rates shouldn't be taken for those of long-range diffusion. No solution energy was checked.", "known_errors": "Sites differ, so in nitrides and carbides a case's mean solution energy has a standard error of about 0.24 eV (34% of its typical size), and its mean barrier one of 0.23 eV (18%). In other hosts those are 0.16 eV (26%) and 0.18 eV (16%). A missed path leaves a barrier too high, and a missed site leaves a solution energy too high and usually its barrier too low. A settling of the glass that no run exposed counts as binding, and leaves a solution energy too low. The later rounds of the search lowered the first round's top by over 0.1 eV in 161 of 791 voids. In 5% of hops the motion across the top is chiefly the host's, so the barrier of the guest's own step may differ. In 15 cases, a search twice as hard from another seed moved 90 solution energies by a mean of 0.24 eV (31% of their mean size): 22 down and 14 up by over 0.1 eV, and at worst by 2.0. It moved 88 barriers by a mean of 0.29 eV (22% of their mean size): 22 down and 24 up by over 0.1 eV, and at worst by 2.5. It moved those 15 cases' mean barriers by a mean of 0.16 eV (12% of their mean size). Going from the one k-point to the mesh moved 1309 barriers of voids and vacancies by a mean of 0.05 eV (5% of their mean size), and a 3×3×3 mesh then moved 16 voids' barriers by a mean of 0.02 eV (1% of their mean size). VASP's r²SCAN, on the same structures, differed from 23 barriers by a mean of 0.005 eV (0.5% of their mean size). The test of a top's order left 13 voids' barriers unchanged, 12 of them in metallic glasses. Three more, in trial cells of nitrides, gave no comparison, as the repeat found a lower start. No larger cell was tried.", "the_host": {"cells": "3 periodic cells with no surface, chosen from four or five for a low energy and no strong Bragg peak, though so small a cell can be partly ordered or demixed. Learned potentials quenched them from the melt (NEP89, under 1 GPa, at about 200 K/ps; PET-MAD-S 1.6 at about 300 K/ps), with springs to keep hot anions from pairing. The learned PET-MAD-S 1.6 annealed each briefly and kept whichever of 650 or more local disturbances, swaps of unlike atoms among them, lowered it, and r²SCAN relaxed it to about zero stress. Such a glass can still settle further, and a deposited film can be more porous, less pure or crystalline.", "atoms_in_a_cell": {"N": 20, "Ta": 80}, "in_r²SCAN_without_spin": {"density_g_cm3": 15.5, "one_cell's_rough_bulk_modulus_GPa": 220, "states_at_the_Fermi_level_per_eV_and_atom": 0.56, "mean_Bader_charges_e": {"N": -1.79, "Ta": 0.45}}}, "over_the_voids": {"solution_energy_eV": {"count": 6, "mean": {"r²SCAN": 0.05, "PBEsol": 0.02, "RPBE": 0.08}, "r²SCAN's_range": [-0.69, 1.04], "r²SCAN's_standard_error": 0.28, "methods'_agreement_beyond_0.05_eV": {"on_each_member's_sign": {"agree": 6, "disagree": 0}, "on_each_pair's_order": {"agree": 13, "disagree": 0, "too_close_to_tell": 2}}}, "barrier_eV": {"count": 6, "mean": {"r²SCAN": 2.27, "PBEsol": 2.21, "RPBE": 2.13}, "r²SCAN's_range": [3.07], "r²SCAN's_standard_error": 0.28, "methods'_agreement_beyond_0.05_eV": {"on_each_member's_sign": {"agree": 6, "disagree": 0}, "on_each_pair's_order": {"agree": 14, "disagree": 1}}}, "top_over_the_element_eV": {"count": 6, "mean": {"r²SCAN": 2.32, "PBEsol": 2.23, "RPBE": 2.21}, "r²SCAN's_range": [1.9, 2.81], "r²SCAN's_standard_error": 0.15, "methods'_agreement_beyond_0.05_eV": {"on_each_member's_sign": {"agree": 6, "disagree": 0}, "on_each_pair's_order": {"agree": 14, "disagree": 1}}}}, "voids": [{"cell": 1, "solution_energy_eV": {"r²SCAN": -0.27, "PBEsol": -0.34, "RPBE": -0.3}, "barrier_eV": {"r²SCAN": 3.07, "PBEsol": 2.93, "RPBE": 2.87}, "top_over_the_element_eV": {"r²SCAN": 2.81, "PBEsol": 2.59, "RPBE": 2.57}, "end_over_start_eV": {"r²SCAN": 2.42, "PBEsol": 2.34, "RPBE": 2.33}, "log10_of_the_hop's_rate_per_s": {"100 °C": {"r²SCAN": -28.6, "PBEsol": -26.7, "RPBE": -25.9, "spread": 2.7}, "400 °C": {"r²SCAN": -9.9, "PBEsol": -8.8, "RPBE": -8.4, "spread": 1.5}}, "in_r²SCAN": {"start's_distance_from_the_void_Å": 0.9, "at_the_start": {"neighbours": {"N": {"count": 1, "shortest_Å": 2.18, "mean_Å": 2.18}, "Ta": {"count": 12, "shortest_Å": 2.56, "mean_Å": 2.95}}, "charge_e": -0.46, "volume_Å³": 17.4, "moment_μB": 0.0, "atoms_near": "N 1.08 0.11 -1.89; Ta -1.07 -2.08 1.05; Ta -1.05 0.33 -2.42; Ta 2.64 -0.14 -0.34; Ta 1.31 2.19 1.07; Ta -1.39 2.46 0.05; Ta -2.86 0.10 -0.20; Ta 0.72 -1.98 -2.05; Ta 1.32 -0.88 2.63; Ta -1.16 0.63 2.80; Ta 1.20 2.27 -1.86; Ta 1.72 -2.69 0.37; N -2.70 1.40 1.39; N 1.04 1.17 3.01; N -0.71 -1.50 3.07; Ta -2.09 -2.25 -1.67"}, "host_atoms_displaced_over_1_Å_at_the_start": {"N": 1}, "rise_in_the_cell's_pressure_on_insertion_GPa": 1.99, "estimated_change_at_a_relaxed_volume_eV": {"solution_energy": -0.08, "barrier": -0.04}, "at_the_top": {"neighbours": {"N": {"count": 3, "shortest_Å": 2.22, "mean_Å": 2.28}, "Ta": {"count": 10, "shortest_Å": 2.65, "mean_Å": 2.99}}, "charge_e": 0.23, "volume_Å³": 17.1, "moment_μB": 0.0, "atoms_near": "N -1.95 0.68 -0.80; N 2.20 0.38 0.47; N 0.20 -2.24 0.66; Ta -0.56 0.40 2.56; Ta 2.02 1.53 -1.34; Ta -0.65 1.75 -2.19; Ta -1.75 2.23 0.50; Ta 2.25 -1.74 0.50; Ta -0.14 -2.61 -1.39; Ta 1.32 2.45 1.04; Ta -2.14 -0.71 -2.23; Ta -1.91 -2.39 1.04; Ta 2.13 0.51 2.64"}, "moving_most_across_the_top": "Ta, 2.6 Å from the guest", "at_the_end": {"neighbours": {"N": {"count": 3, "shortest_Å": 2.15, "mean_Å": 2.26}, "Ta": {"count": 12, "shortest_Å": 2.73, "mean_Å": 3.13}}, "charge_e": 0.38, "volume_Å³": 17.4, "moment_μB": 0.0}, "jump_Å": 2.73, "neighbours_left_behind": 7, "other_atoms_that_moved_over_1_Å": ["Ta 2.4", "Ta 1.5", "Ta 1.1"], "band": [[0.0, 0.0], [0.0, 0.29], [0.2, 0.16], [0.8, 1.24], [1.2, 2.24], [1.7, 2.41], [1.9, 2.68], [2.1, 2.88], [2.2, 2.9], [2.5, 3.13], [2.7, 2.56]], "other_bands'_tops_eV": ["3.18", "3.51", "3.46 (unfinished)", "3.46 (unfinished)", "3.83 (unfinished)"], "moved_with_spin": false, "rise_in_the_cell's_pressure_from_start_to_top_GPa": 0.45}}, {"cell": 1, "doubts": ["Some of these results are doubtful; see the notes after them."], "solution_energy_eV": {"r²SCAN": -0.69, "PBEsol": -0.64, "RPBE": -0.54}, "barrier_eV": {"r²SCAN": 2.59, "PBEsol": 2.69, "RPBE": 2.46}, "top_over_the_element_eV": {"r²SCAN": 1.9, "PBEsol": 2.05, "RPBE": 1.92}, "end_over_start_eV": {"r²SCAN": 2.57, "PBEsol": 2.66, "RPBE": 2.46}, "log10_of_the_hop's_rate_per_s": {"100 °C": {"r²SCAN": -22.1, "PBEsol": -23.5, "RPBE": -20.3, "spread": 3.2}, "400 °C": {"r²SCAN": -6.3, "PBEsol": -7.0, "RPBE": -5.3, "spread": 1.7}}, "in_r²SCAN": {"start's_distance_from_the_void_Å": 0.9, "at_the_start": {"neighbours": {"N": {"count": 1, "shortest_Å": 2.45, "mean_Å": 2.45}, "Ta": {"count": 13, "shortest_Å": 2.64, "mean_Å": 3.05}}, "charge_e": -0.4, "volume_Å³": 18.6, "moment_μB": 0.0, "atoms_near": "N -0.26 -2.43 0.12; Ta -1.94 1.79 0.06; Ta 1.29 0.19 2.37; Ta 1.81 0.46 -2.09; Ta 2.01 -1.95 -0.21; Ta -2.30 -1.60 0.31; Ta -1.80 0.18 2.44; Ta -0.17 -2.30 -2.01; Ta 1.63 2.59 -0.13; Ta -0.56 2.04 -2.29; Ta 3.23 0.38 0.45; Ta -0.20 -2.41 2.22; Ta -2.94 0.00 -1.84; N 1.87 -1.78 -2.33"}, "host_atoms_displaced_over_1_Å_at_the_start": {"N": 2, "Ta": 2}, "rise_in_the_cell's_pressure_on_insertion_GPa": 1.05, "estimated_change_at_a_relaxed_volume_eV": {"solution_energy": -0.02, "barrier": -0.07}, "at_the_top": {"neighbours": {"Ta": {"count": 12, "shortest_Å": 2.44, "mean_Å": 2.96}}, "charge_e": -0.65, "volume_Å³": 18.1, "moment_μB": 0.0, "atoms_near": "Ta -1.54 1.40 1.27; Ta 1.66 0.62 -1.73; Ta -2.37 0.02 -1.07; Ta 1.03 -2.15 1.23; Ta -0.71 -2.42 -1.24; Ta 2.16 0.45 1.88; Ta -2.06 -1.82 1.23; Ta -0.57 2.58 -1.60; Ta -0.27 -0.52 3.23; Ta 1.85 2.78 0.33; Ta 2.82 -1.74 -0.79; Ta -0.86 -0.03 -3.36"}, "moving_most_across_the_top": "the guest", "at_the_end": {"neighbours": {"Ta": {"count": 12, "shortest_Å": 2.41, "mean_Å": 2.97}}, "charge_e": -0.67, "volume_Å³": 18.3, "moment_μB": 0.0}, "jump_Å": 2.72, "neighbours_left_behind": 7, "other_atoms_that_moved_over_1_Å": ["Ta 2.4", "Ta 1.3"], "band": [[0.0, 0.0], [0.3, 0.26], [0.5, 0.47], [0.7, 0.6], [1.0, 0.9], [1.3, 1.47], [1.6, 1.89], [2.0, 2.25], [2.2, 2.38], [2.4, 2.39], [2.7, 2.33]], "other_bands'_tops_eV": ["2.42", "2.42", "2.81 (unfinished)", "3.15 (unfinished)", "4.50 (unfinished)", "4.74 (unfinished)"], "moved_with_spin": false, "rise_in_the_cell's_pressure_from_start_to_top_GPa": 1.01}, "notes_on_the_results": {"doubts": ["The end lies under 0.05 eV below the top, on the band or in the single points, so the guest may fall straight back."]}}, {"cell": 2, "doubts": ["Some of these results are doubtful; see the notes after them."], "solution_energy_eV": {"r²SCAN": 1.04, "PBEsol": 0.71, "RPBE": 0.96}, "barrier_eV": {"r²SCAN": 1.61, "PBEsol": 1.82}, "top_over_the_element_eV": {"r²SCAN": 2.65, "PBEsol": 2.53, "RPBE": 2.51}, "end_over_start_eV": {"r²SCAN": -0.66, "PBEsol": -0.24, "RPBE": -0.62}, "log10_of_the_hop's_rate_per_s": {"100 °C": {"r²SCAN": -8.8, "PBEsol": -11.7, "RPBE": -8.1, "spread": 3.6}, "400 °C": {"r²SCAN": 1.1, "PBEsol": -0.5, "RPBE": 1.5, "spread": 2.0}}, "in_r²SCAN": {"start's_distance_from_the_void_Å": 0.1, "at_the_start": {"neighbours": {"N": {"count": 3, "shortest_Å": 2.07, "mean_Å": 2.11}, "Ta": {"count": 10, "shortest_Å": 2.64, "mean_Å": 2.96}}, "charge_e": 0.32, "volume_Å³": 15.0, "moment_μB": 0.0, "atoms_near": "N -1.85 0.01 -0.92; N 1.24 1.23 1.22; N 0.96 -0.10 -1.91; Ta -0.12 2.63 -0.11; Ta 2.33 1.05 -0.67; Ta 1.36 -2.03 -1.01; Ta -1.93 -1.98 -0.06; Ta 1.88 -0.76 1.95; Ta -2.39 1.01 1.22; Ta -0.76 -1.04 -2.72; N -1.14 1.16 2.84; Ta -0.92 -1.05 3.03; Ta -2.18 1.84 -1.95; Ta 0.58 1.80 -2.91; N -2.78 -1.11 1.94"}, "host_atoms_displaced_over_1_Å_at_the_start": {}, "rise_in_the_cell's_pressure_on_insertion_GPa": 1.59, "estimated_change_at_a_relaxed_volume_eV": {"solution_energy": -0.06, "barrier": -0.08}, "at_the_top": {"neighbours": {"N": {"count": 2, "shortest_Å": 1.98, "mean_Å": 2.08}, "Ta": {"count": 11, "shortest_Å": 2.58, "mean_Å": 2.99}}, "charge_e": 0.04, "volume_Å³": 16.8, "moment_μB": 0.0, "atoms_near": "N -1.14 0.70 1.47; N 2.13 0.01 -0.47; Ta 1.23 -1.25 -1.89; Ta 1.21 2.08 -1.11; Ta 1.85 -1.76 0.95; Ta -1.08 -1.60 1.95; Ta -1.70 2.19 -0.16; Ta 0.33 2.48 1.69; Ta -3.02 -0.18 0.57; Ta -1.79 -2.47 -0.83; Ta 2.78 0.99 1.21; Ta -2.44 -0.22 -2.32; N -0.63 2.89 -1.85; Ta 0.07 0.39 -3.57"}, "moving_most_across_the_top": "Ta, 4.6 Å from the guest", "at_the_end": {"neighbours": {"N": {"count": 2, "shortest_Å": 2.05, "mean_Å": 2.12}, "Ta": {"count": 11, "shortest_Å": 2.76, "mean_Å": 3.03}}, "charge_e": 0.15, "volume_Å³": 16.8, "moment_μB": 0.0}, "jump_Å": 2.76, "neighbours_left_behind": 6, "other_atoms_that_moved_over_1_Å": ["Ta 2.7", "Ta 2.1"], "band": [[0.0, 0.0], [0.4, 0.71], [0.9, 0.43], [0.9, 0.17], [1.0, 0.27], [1.5, 1.13], [1.7, 1.49], [1.9, 1.43], [2.0, 1.52], [2.1, 1.11], [2.8, -0.83]], "other_bands'_tops_eV": ["3.19 (unfinished)", "3.26 (unfinished)", "3.40 (unfinished)"], "moved_with_spin": false, "rise_in_the_cell's_pressure_from_start_to_top_GPa": 0.83}, "notes_on_the_results": {"doubts": ["The motion across the top is chiefly that of other atoms, so the barrier of the hopping atom's own step may differ."]}}, {"cell": 2, "solution_energy_eV": {"r²SCAN": -0.59, "PBEsol": -0.5, "RPBE": -0.53}, "barrier_eV": {"r²SCAN": 2.96, "PBEsol": 2.85, "RPBE": 2.81}, "top_over_the_element_eV": {"r²SCAN": 2.38, "PBEsol": 2.35, "RPBE": 2.27}, "end_over_start_eV": {"r²SCAN": 2.76, "PBEsol": 2.51, "RPBE": 2.54}, "log10_of_the_hop's_rate_per_s": {"100 °C": {"r²SCAN": -27.2, "PBEsol": -25.6, "RPBE": -25.0, "spread": 2.2}, "400 °C": {"r²SCAN": -9.1, "PBEsol": -8.2, "RPBE": -7.9, "spread": 1.2}}, "in_r²SCAN": {"start's_distance_from_the_void_Å": 0.4, "at_the_start": {"neighbours": {"Ta": {"count": 11, "shortest_Å": 2.47, "mean_Å": 2.86}}, "charge_e": -0.94, "volume_Å³": 18.6, "moment_μB": 0.0, "atoms_near": "Ta -2.27 -0.59 0.77; Ta -0.07 -2.25 -1.29; Ta -0.73 2.11 1.42; Ta 2.06 -0.03 -1.67; Ta 1.84 -1.81 1.02; Ta -2.11 1.50 -1.05; Ta 2.31 1.23 1.22; Ta 0.81 2.75 -0.68; Ta 0.63 -0.17 2.98; Ta -0.22 1.05 -3.03; Ta -0.85 -2.79 1.85"}, "host_atoms_displaced_over_1_Å_at_the_start": {}, "rise_in_the_cell's_pressure_on_insertion_GPa": 1.91, "estimated_change_at_a_relaxed_volume_eV": {"solution_energy": -0.08, "barrier": -0.09}, "at_the_top": {"neighbours": {"N": {"count": 1, "shortest_Å": 2.27, "mean_Å": 2.27}, "Ta": {"count": 13, "shortest_Å": 2.49, "mean_Å": 3.13}}, "charge_e": -0.23, "volume_Å³": 18.2, "moment_μB": 0.0, "atoms_near": "N 0.79 -1.81 -1.12; Ta -1.14 -2.21 0.09; Ta 1.98 1.51 -0.20; Ta -1.08 1.53 -2.00; Ta 0.89 -1.42 2.29; Ta -0.25 -1.13 -2.79; Ta -0.21 3.09 0.43; Ta -2.77 1.67 0.13; Ta 1.38 1.54 2.49; Ta -2.65 -0.34 1.98; Ta 2.66 -1.04 -1.84; Ta -3.11 -0.97 -1.33; Ta 2.12 -2.81 0.35"}, "moving_most_across_the_top": "Ta, 2.5 Å from the guest", "at_the_end": {"neighbours": {"N": {"count": 1, "shortest_Å": 2.26, "mean_Å": 2.26}, "Ta": {"count": 13, "shortest_Å": 2.74, "mean_Å": 3.08}}, "charge_e": -0.14, "volume_Å³": 18.8, "moment_μB": 0.0}, "jump_Å": 2.49, "neighbours_left_behind": 5, "other_atoms_that_moved_over_1_Å": ["Ta 2.9", "Ta 1.9"], "band": [[0.0, 0.0], [0.2, 0.24], [0.5, 0.86], [0.8, 1.73], [1.1, 2.68], [1.5, 3.0], [1.6, 2.97], [1.9, 2.89], [2.1, 2.88], [2.4, 2.85], [2.5, 2.73]], "other_bands'_tops_eV": ["3.58", "3.49 (unfinished)", "3.78 (unfinished)", "3.81 (unfinished)", "5.41 (unfinished)"], "moved_with_spin": false, "rise_in_the_cell's_pressure_from_start_to_top_GPa": 0.81}}, {"cell": 3, "solution_energy_eV": {"PBEsol": 0.42, "RPBE": 0.43}, "barrier_eV": {"PBEsol": 1.33, "RPBE": 1.45}, "top_over_the_element_eV": {"PBEsol": 1.75, "RPBE": 1.88}, "end_over_start_eV": {"r²SCAN": 0.0, "PBEsol": 0.01, "RPBE": 0.02}, "log10_of_the_hop's_rate_per_s": {"100 °C": {"r²SCAN": -8.1, "PBEsol": -5.1, "RPBE": -6.7, "spread": 3.0}, "400 °C": {"r²SCAN": 1.5, "PBEsol": 3.2, "RPBE": 2.3, "spread": 1.7}}, "in_r²SCAN": {"start's_distance_from_the_void_Å": 0.2, "at_the_start": {"neighbours": {"N": {"count": 1, "shortest_Å": 2.4, "mean_Å": 2.4}, "Ta": {"count": 11, "shortest_Å": 2.55, "mean_Å": 2.89}}, "charge_e": -0.74, "volume_Å³": 17.7, "moment_μB": 0.0, "atoms_near": "N 2.35 -0.20 -0.48; Ta -0.47 0.10 -2.50; Ta -1.36 -2.14 -0.38; Ta 1.47 1.83 -1.06; Ta -0.34 2.21 1.38; Ta -2.28 0.22 1.53; Ta 1.53 -2.29 -0.34; Ta 2.25 -0.06 1.64; Ta -0.33 -1.71 2.28; Ta -2.94 0.34 -1.43; N 0.04 2.25 -2.50; Ta -1.48 2.84 -1.06; Ta 2.43 -0.44 -2.61"}, "host_atoms_displaced_over_1_Å_at_the_start": {}, "rise_in_the_cell's_pressure_on_insertion_GPa": 1.87, "estimated_change_at_a_relaxed_volume_eV": {"solution_energy": -0.08, "barrier": 0.0}, "at_the_top": {"neighbours": {"N": {"count": 2, "shortest_Å": 2.13, "mean_Å": 2.17}, "Ta": {"count": 11, "shortest_Å": 2.69, "mean_Å": 3.04}}, "charge_e": 0.19, "volume_Å³": 17.2, "moment_μB": 0.0, "atoms_near": "N 1.36 -1.61 0.28; N -1.87 0.11 -1.17; Ta -1.47 0.52 2.19; Ta 2.77 0.06 0.28; Ta -0.32 0.68 -2.68; Ta -1.44 -1.85 -1.58; Ta 1.11 -1.45 2.39; Ta 1.35 -1.83 -2.00; Ta -2.36 1.95 -0.39; Ta 1.36 1.40 2.46; Ta -0.28 2.99 1.08; Ta 0.91 2.72 -1.63"}, "moving_most_across_the_top": "the guest", "at_the_end": {"neighbours": {"N": {"count": 1, "shortest_Å": 2.31, "mean_Å": 2.31}, "Ta": {"count": 12, "shortest_Å": 2.57, "mean_Å": 2.9}}, "charge_e": -0.44, "volume_Å³": 16.8, "moment_μB": 0.0}, "jump_Å": 2.78, "neighbours_left_behind": 5, "other_atoms_that_moved_over_1_Å": ["Ta 2.5", "Ta 1.6", "N 1.5"], "band": [[0.0, 0.0], [0.2, 0.88], [0.3, 0.39], [0.5, 1.14], [0.6, 0.42], [1.2, 1.17], [1.9, 1.49], [2.6, 1.14], [2.6, 0.94], [2.8, 0.41], [2.8, -0.12]], "other_bands'_tops_eV": ["2.31", "2.31 (unfinished)", "2.31 (unfinished)", "2.87 (unfinished)", "2.87 (unfinished)"], "moved_with_spin": false, "rise_in_the_cell's_pressure_from_start_to_top_GPa": 0.06}}, {"cell": 3, "took_the_site_of_a_host_atom": "Ta", "doubts": ["Some of these results are doubtful; see the notes after them."], "solution_energy_eV": {"r²SCAN": 0.37, "PBEsol": 0.46, "RPBE": 0.46}, "barrier_eV": {"r²SCAN": 1.82, "PBEsol": 1.64, "RPBE": 1.64}, "top_over_the_element_eV": {"r²SCAN": 2.2, "PBEsol": 2.1, "RPBE": 2.1}, "end_over_start_eV": {"r²SCAN": 0.69, "PBEsol": 0.51, "RPBE": 0.66}, "log10_of_the_hop's_rate_per_s": {"100 °C": {"r²SCAN": -11.7, "PBEsol": -9.3, "RPBE": -9.2, "spread": 2.5}, "400 °C": {"r²SCAN": -0.5, "PBEsol": 0.9, "RPBE": 0.9, "spread": 1.4}}, "in_r²SCAN": {"start's_distance_from_the_void_Å": 2.5, "at_the_start": {"neighbours": {"Ta": {"count": 11, "shortest_Å": 2.56, "mean_Å": 2.96}}, "charge_e": -0.67, "volume_Å³": 19.3, "moment_μB": 0.0, "atoms_near": "Ta -0.77 -2.42 -0.34; Ta 0.42 1.46 -2.10; Ta -1.27 0.75 2.17; Ta -2.44 0.73 -1.08; Ta 2.72 0.49 -0.65; Ta 1.05 2.67 0.52; Ta 1.36 -1.45 -2.24; Ta 2.21 -2.09 0.42; Ta 2.24 0.40 2.10; N 0.63 1.76 2.57; N 0.52 -3.06 1.27; Ta -3.06 -1.49 0.98; Ta -1.87 3.04 0.39"}, "host_atoms_displaced_over_1_Å_at_the_start": {"Ta": 3}, "rise_in_the_cell's_pressure_on_insertion_GPa": 1.94, "estimated_change_at_a_relaxed_volume_eV": {"solution_energy": -0.08, "barrier": -0.01}, "at_the_top": {"neighbours": {"N": {"count": 1, "shortest_Å": 2.11, "mean_Å": 2.11}, "Ta": {"count": 11, "shortest_Å": 2.69, "mean_Å": 3.0}}, "charge_e": -0.22, "volume_Å³": 18.5, "moment_μB": 0.0, "atoms_near": "N 0.13 -0.26 2.09; Ta -0.25 2.68 0.08; Ta -0.11 -0.90 -2.57; Ta -2.56 1.10 0.21; Ta -1.66 -1.47 1.80; Ta 2.18 -1.51 -1.08; Ta -0.49 -2.86 -0.25; Ta 1.83 -1.56 1.69; Ta -1.28 1.31 2.68; Ta 1.63 1.21 2.56; Ta 2.29 1.13 -2.15; Ta -2.80 -1.21 -1.40"}, "moving_most_across_the_top": "Ta, 5.6 Å from the guest", "at_the_end": {"neighbours": {"N": {"count": 1, "shortest_Å": 2.22, "mean_Å": 2.22}, "Ta": {"count": 13, "shortest_Å": 2.81, "mean_Å": 3.08}}, "charge_e": -0.24, "volume_Å³": 18.9, "moment_μB": 0.0}, "jump_Å": 2.8, "neighbours_left_behind": 4, "other_atoms_that_moved_over_1_Å": ["Ta 2.7", "Ta 1.9", "Ta 1.7"], "band": [[0.0, 0.0], [0.5, 0.19], [0.7, 0.34], [0.8, 0.92], [1.1, 1.52], [1.6, 1.82], [1.7, 1.8], [1.9, 1.45], [2.0, 1.91], [2.3, 1.25], [2.8, 0.72]], "other_bands'_tops_eV": ["2.45", "2.49", "2.44 (unfinished)", "2.68 (unfinished)", "2.90 (unfinished)", "3.75 (unfinished)"], "moved_with_spin": false, "rise_in_the_cell's_pressure_from_start_to_top_GPa": 0.1}, "notes_on_the_results": {"doubts": ["The motion across the top is chiefly that of other atoms, so the barrier of the hopping atom's own step may differ."]}}], "run_times": ["a search for paths on the learned potential PET-MAD-S 1.6 (101 atoms): 2,777 s on 16 vCPUs (AMD EPYC).", "r²SCAN relaxations and elastic bands in our DFT code, for a guest in a void, 12 runs (101 atoms): 72 to 168 s each on one H200.", "searches for saddles and their ends with a learned potential, and not DFT, 8 runs (101 atoms): 45 to 129 s each on one shared H100.", "searches for lower electronic states, and single points in r²SCAN, PBEsol and RPBE, in our DFT code, 6 runs (100 to 101 atoms): 51 to 148 s each on one H200.", "r²SCAN relaxations and elastic bands in our DFT code, for a guest in a void, 6 runs (101 atoms): 44 to 131 s each on one H100.", "a search for paths on the learned potential PET-MAD-S 1.6, 2 runs (101 atoms): 1,294 to 2,226 s each on 4 vCPUs (AMD EPYC, AMD EPYC 9755).", "searches for lower electronic states, and single points in r²SCAN, PBEsol and RPBE, in our DFT code, 3 runs (100 to 101 atoms): 65 to 153 s each on one H100.", "r²SCAN relaxation of an element's crystal in our DFT code (1 atoms): 9 s on 8 vCPUs (AMD EPYC).", "PBEsol relaxation of an element's crystal in our DFT code (1 atoms): 7 s on 8 vCPUs (AMD EPYC).", "RPBE relaxation of an element's crystal in our DFT code (1 atoms): 6 s on 8 vCPUs (AMD EPYC)."]}